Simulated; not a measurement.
{"formula": "Sr3HgPtO6", "space_group": "R-3c", "property": "electric field gradients and quadrupole couplings", "method": {"name": "r²SCAN", "program": "dft", "known_error": "These runs use's own PAW data, which differ from the ground state's."}, "notes": ["The gradients are for atoms at rest. Vzz is the tensor's principal value of largest size. A coupling is the size of eQVzz/h, for the isotope's tabulated quadrupole moment Q (Stone, IAEA, INDC(NDS)-0833, 2021).", "Spin–orbit coupling is left out, which can move the gradients at and beside Hg and Pt. In our tests it moved some heavy elements' by next to nothing, and Bi's in Bi₂Se₃ by over half.", "We haven't compared a gradient at Hg with measurement, so the known error doesn't cover it.", "The remaining notes are on the crystal's structure and ground state.", "In our tests on compounds of Rh, Ir, Pd, Pt or Au with oxygen or a halogen, the gap in r²SCAN was typically 30 to 50% narrower than HSE06's, which may itself be too wide."], "structure": {"cell": {"a": 9.581, "c": 12.023}, "sites": [["Sr", "18e", 0.3621, 0, 0.25], ["Hg", "6a", 0, 0, 0.25], ["Pt", "6b", 0, 0, 0], ["O", "36f", 0.0217, 0.1799, 0.3984]], "relaxed_in": "r²SCAN", "starting_structure": "a guess, made by putting other elements into another crystal's structure, and relaxing or resizing it with learned potentials"}, "values": {"sites": {"Sr": {"Vzz_1e21_V_per_m2": -4.58, "asymmetry": 0.33, "isotope": "87Sr", "quadrupole_coupling_size_MHz": 33.8, "highest_NQR_line_MHz": 5.58}, "Hg": {"Vzz_1e21_V_per_m2": -20.3, "asymmetry": 0.0, "Vzz_axis": "along c", "isotope": "201Hg", "quadrupole_coupling_size_MHz": 190, "highest_NQR_line_MHz": 95.2}, "Pt": {"Vzz_1e21_V_per_m2": null}, "O": {"Vzz_1e21_V_per_m2": 9.8, "asymmetry": 0.78, "isotope": "17O", "quadrupole_coupling_size_MHz": 6.07, "highest_NQR_line_MHz": 1.67}}}, "ground_state": {"method": "r²SCAN", "program": "dft", "energy_above_hull_meV_per_atom": 0, "magnetic_order": "none"}, "notes_on_the_results": {"notes": ["In 10²¹ V/m², Vzz comes out as +3.48 (asymmetry 0.00) at Pt. That isn't given as a value, since it's what is left of large parts that cancel, on which our codes have disagreed."]}, "run_times": {"this_property": ["r²SCAN single point with electric field gradients (22 atoms, 128 k-points): 27 s on 4 vCPUs (Intel Xeon)."]}}